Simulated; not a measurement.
{"formula": "Pd3PtSb", "space_group": "C2/m", "property": "Bader charges", "method": {"name": "r²SCAN, with Bader's analysis of the density", "program": "our DFT code", "known_error": "In our tests on over 100 crystals, our DFT code's and VASP's mean charges of an element differed by 0.01 e in the median, and by about 0.3 e at most, in perchlorates, where our DFT code's match a calculation with all the electrons."}, "notes": ["Sites are numbered by element in the order of the structure's list, and are given only where an element's atoms differ by 0.05 e or more.", "A Bader charge is not an oxidation state: in a salt it's usually smaller, and in an alloy it also counts how the atoms share the space.", "Our own script averages the atoms' charges, and gives any maximum of the density on a bond between two like atoms of a non-metal or metalloid to those atoms.", "Electrons between the atoms, as in an electride, count as an atom's unless the density has a maximum there.", "The values leave out spin–orbit coupling."], "structure": {"cell": {"a": 9.288, "b": 4.155, "c": 8.676, "beta": 101.38}, "sites": [["Pd", "4i", 0.1462, 0, 0.0246], ["Pd", "4i", 0.2856, 0, 0.7545], ["Pd", "4i", 0.3428, 0, 0.4525], ["Pt", "4i", 0.0339, 0, 0.3509], ["Sb", "4i", 0.4229, 0, 0.1791]], "relaxed_in": "r²SCAN", "starting_structure": "a calculated one from the Alexandria database"}, "values": {"mean_charges_e": {"Pd": -0.12, "Pt": -0.4, "Sb": 0.76}, "charges_of_unlike_sites_e": {"Pd1": -0.19, "Pd2": -0.12, "Pd3": -0.05}, "mean_basin_volumes_Å3": {"Pd": 15.8, "Pt": 18.1, "Sb": 16.6}}, "ground_state": {"method": "r²SCAN", "program": "our DFT code", "energy_above_hull_meV_per_atom": 56, "magnetic_order": "none"}, "run_times": {"this_property": ["Our DFT code, r²SCAN single point with Bader charges (10 atoms, 576 k-points): 10 s on 16 vCPUs (AMD EPYC)."]}}